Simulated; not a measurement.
{"formula": "C6H14ClGdN10O7", "space_group": "P-1", "property": "electric field gradients and quadrupole couplings", "method": {"name": "r²SCAN+rVV10", "program": "dft", "known_error": "In our tests on 74 crystals, none a known magnet or with a U, 83 quadrupole couplings lay typically 10% from the measured ones, but small ones can be far off, and in four salts with nearly degenerate d orbitals Fe's Mössbauer splittings were mostly 1.6 to 3 times too large."}, "notes": ["The gradients are for atoms at rest. Vzz is the tensor's principal value of largest size. A coupling is the size of eQVzz/h, for the isotope's tabulated quadrupole moment Q (Stone, IAEA, INDC(NDS)-0833, 2021). A site's number counts its element's sites in the structure's order.", "Spin–orbit coupling is left out, which can move the gradients at and beside Gd. In our tests it moved some heavy elements' by next to nothing, and Bi's in Bi₂Se₃ by over half.", "The gradient at Gd is less sure than the known error says: in our tests on three metals, Gd's was 0.4 to 1.6 times the measured one.", "The gradients are those of the magnetic state, whose order, uneven filling of the orbitals or slight distortion can give a site a gradient or an asymmetry that the structure's symmetry forbids. Where it makes a site's atoms differ, the largest is given. An NQR line leaves out the hyperfine field of that order, which would split it.", "Our tests had no ²H, and no ¹⁴N in a molecule. Where water or a CH₃, NH₃ or NH₄ group turns, a measured coupling is an average, and can be far smaller.", "The remaining notes are on the crystal's structure and ground state.", "The gap in r²SCAN+rVV10 is typically 20 to 30% too narrow, by our tests.", "r²SCAN+rVV10 can choose the wrong magnetic order, or give one to a crystal that really has none."], "caution": "Some of these results are doubtful; see the notes after them.", "structure": {"cell": {"a": 9.019, "b": 10.056, "c": 9.894, "alpha": 61.14, "beta": 76.87, "gamma": 86.73}, "sites": [["Gd", "2i", 0.151, 0.1152, 0.0328], ["C", "2i", 0.0899, 0.2285, 0.7217], ["C", "2i", 0.1067, 0.2723, 0.5486], ["C", "2i", 0.2248, 0.8321, 0.9331], ["C", "2i", 0.2456, 0.5156, 0.9034], ["C", "2i", 0.358, 0.7413, 0.9049], ["C", "2i", 0.3653, 0.4097, 0.4237], ["O", "2i", 0.0094, 0.1093, 0.826], ["O", "2i", 0.0601, 0.099, 0.2906], ["O", "2i", 0.093, 0.7844, 0.9492], ["O", "2i", 0.1618, 0.3059, 0.7566], ["O", "2i", 0.2621, 0.9501, 0.9337], ["O", "2i", 0.3166, 0.9449, 0.2073], ["O", "2i", 0.4156, 0.1924, 0.8993], ["N", "2i", 0.1649, 0.5457, 0.3851], ["N", "2i", 0.2134, 0.585, 0.7588], ["N", "2i", 0.2118, 0.4027, 0.447], ["N", "2i", 0.2262, 0.3677, 0.0079], ["N", "2i", 0.2848, 0.349, 0.1303], ["N", "2i", 0.2862, 0.6337, 0.3266], ["N", "2i", 0.3143, 0.5838, 0.9633], ["N", "2i", 0.336, 0.4761, 0.1063], ["N", "2i", 0.4134, 0.5559, 0.348], ["N", "2i", 0.4504, 0.2889, 0.4726], ["H", "2i", -0.0035, 0.2978, 0.5174], ["H", "2i", 0.0475, 0.9215, 0.6543], ["H", "2i", 0.1222, 0.0632, 0.3693], ["H", "2i", 0.1492, 0.1762, 0.5316], ["H", "2i", 0.1584, 0.5162, 0.7351], ["H", "2i", 0.1843, 0.6944, 0.7164], ["H", "2i", 0.2947, 0.835, 0.247], ["H", "2i", 0.3206, 0.9523, 0.3015], ["H", "2i", 0.4076, 0.7952, 0.7774], ["H", "2i", 0.4086, 0.1876, 0.4934], ["H", "2i", 0.445, 0.7448, 0.9636], ["H", "2i", 0.4501, 0.291, 0.8037], ["H", "2i", 0.4709, 0.1162, 0.8781], ["H", "2i", 0.4357, 0.6888, 0.5715], ["Cl", "2i", 0.2791, 0.9603, 0.522]], "relaxed_in": "r²SCAN+rVV10", "starting_structure": "a measured one from the Crystallography Open Database"}, "values": {"sites": {"Gd": {"Vzz_1e21_V_per_m2": 12.5, "asymmetry": 0.64, "isotope": "155Gd", "quadrupole_coupling_size_MHz": 384, "highest_NQR_line_MHz": 204}, "C1": {"Vzz_1e21_V_per_m2": 3.84, "asymmetry": 0.35}, "C2": {"Vzz_1e21_V_per_m2": 3.55, "asymmetry": 0.36}, "C3": {"Vzz_1e21_V_per_m2": 3.82, "asymmetry": 0.3}, "C4": {"Vzz_1e21_V_per_m2": -1.39, "asymmetry": 0.72}, "C5": {"Vzz_1e21_V_per_m2": 3.87, "asymmetry": 0.3}, "C6": {"Vzz_1e21_V_per_m2": -1.58, "asymmetry": 0.72}, "O1": {"Vzz_1e21_V_per_m2": -11.1, "asymmetry": 0.92, "isotope": "17O", "quadrupole_coupling_size_MHz": 6.9, "highest_NQR_line_MHz": 1.85}, "O2": {"Vzz_1e21_V_per_m2": -14.7, "asymmetry": 0.72, "isotope": "17O", "quadrupole_coupling_size_MHz": 9.1, "highest_NQR_line_MHz": 2.52}, "O3": {"Vzz_1e21_V_per_m2": -12.4, "asymmetry": 0.62, "isotope": "17O", "quadrupole_coupling_size_MHz": 7.66, "highest_NQR_line_MHz": 2.16}, "O4": {"Vzz_1e21_V_per_m2": -12.0, "asymmetry": 0.5, "isotope": "17O", "quadrupole_coupling_size_MHz": 7.43, "highest_NQR_line_MHz": 2.13}, "O5": {"Vzz_1e21_V_per_m2": -12.8, "asymmetry": 0.62, "isotope": "17O", "quadrupole_coupling_size_MHz": 7.91, "highest_NQR_line_MHz": 2.23}, "O6": {"Vzz_1e21_V_per_m2": -12.4, "asymmetry": 0.84, "isotope": "17O", "quadrupole_coupling_size_MHz": 7.7, "highest_NQR_line_MHz": 2.09}, "O7": {"Vzz_1e21_V_per_m2": -13.9, "asymmetry": 0.76, "isotope": "17O", "quadrupole_coupling_size_MHz": 8.62, "highest_NQR_line_MHz": 2.37}, "N1": {"Vzz_1e21_V_per_m2": -8.4, "asymmetry": 0.87, "isotope": "14N", "quadrupole_coupling_size_MHz": 4.15, "highest_NQR_line_MHz": 4.02}, "N2": {"Vzz_1e21_V_per_m2": -8.88, "asymmetry": 0.38, "isotope": "14N", "quadrupole_coupling_size_MHz": 4.39, "highest_NQR_line_MHz": 3.71}, "N3": {"Vzz_1e21_V_per_m2": -8.05, "asymmetry": 0.36, "isotope": "14N", "quadrupole_coupling_size_MHz": 3.98, "highest_NQR_line_MHz": 3.34}, "N4": {"Vzz_1e21_V_per_m2": 7.13, "asymmetry": 0.68, "isotope": "14N", "quadrupole_coupling_size_MHz": 3.52, "highest_NQR_line_MHz": 3.24}, "N5": {"Vzz_1e21_V_per_m2": -9.44, "asymmetry": 0.43, "isotope": "14N", "quadrupole_coupling_size_MHz": 4.67, "highest_NQR_line_MHz": 4.0}, "N6": {"Vzz_1e21_V_per_m2": -8.4, "asymmetry": 0.53, "isotope": "14N", "quadrupole_coupling_size_MHz": 4.15, "highest_NQR_line_MHz": 3.67}, "N7": {"Vzz_1e21_V_per_m2": -7.46, "asymmetry": 0.38, "isotope": "14N", "quadrupole_coupling_size_MHz": 3.69, "highest_NQR_line_MHz": 3.11}, "N8": {"Vzz_1e21_V_per_m2": -8.76, "asymmetry": 0.81, "isotope": "14N", "quadrupole_coupling_size_MHz": 4.33, "highest_NQR_line_MHz": 4.12}, "N9": {"Vzz_1e21_V_per_m2": 7.43, "asymmetry": 0.79, "isotope": "14N", "quadrupole_coupling_size_MHz": 3.67, "highest_NQR_line_MHz": 3.48}, "N10": {"Vzz_1e21_V_per_m2": -8.99, "asymmetry": 0.33, "isotope": "14N", "quadrupole_coupling_size_MHz": 4.45, "highest_NQR_line_MHz": 3.7}, "H1": {"Vzz_1e21_V_per_m2": 2.77, "asymmetry": 0.09, "isotope": "2H", "quadrupole_coupling_size_MHz": 0.191, "highest_NQR_line_MHz": 0.148}, "H2": {"Vzz_1e21_V_per_m2": 3.6, "asymmetry": 0.13, "isotope": "2H", "quadrupole_coupling_size_MHz": 0.249, "highest_NQR_line_MHz": 0.195}, "H3": {"Vzz_1e21_V_per_m2": 3.64, "asymmetry": 0.14, "isotope": "2H", "quadrupole_coupling_size_MHz": 0.252, "highest_NQR_line_MHz": 0.198}, "H4": {"Vzz_1e21_V_per_m2": 2.55, "asymmetry": 0.08, "isotope": "2H", "quadrupole_coupling_size_MHz": 0.176, "highest_NQR_line_MHz": 0.136}, "H5": {"Vzz_1e21_V_per_m2": 3.44, "asymmetry": 0.18, "isotope": "2H", "quadrupole_coupling_size_MHz": 0.238, "highest_NQR_line_MHz": 0.189}, "H6": {"Vzz_1e21_V_per_m2": 3.49, "asymmetry": 0.19, "isotope": "2H", "quadrupole_coupling_size_MHz": 0.241, "highest_NQR_line_MHz": 0.193}, "H7": {"Vzz_1e21_V_per_m2": 2.94, "asymmetry": 0.11, "isotope": "2H", "quadrupole_coupling_size_MHz": 0.203, "highest_NQR_line_MHz": 0.158}, "H8": {"Vzz_1e21_V_per_m2": 3.61, "asymmetry": 0.11, "isotope": "2H", "quadrupole_coupling_size_MHz": 0.25, "highest_NQR_line_MHz": 0.194}, "H9": {"Vzz_1e21_V_per_m2": 2.64, "asymmetry": 0.09, "isotope": "2H", "quadrupole_coupling_size_MHz": 0.183, "highest_NQR_line_MHz": 0.141}, "H10": {"Vzz_1e21_V_per_m2": 3.43, "asymmetry": 0.19, "isotope": "2H", "quadrupole_coupling_size_MHz": 0.237, "highest_NQR_line_MHz": 0.189}, "H11": {"Vzz_1e21_V_per_m2": 2.61, "asymmetry": 0.08, "isotope": "2H", "quadrupole_coupling_size_MHz": 0.18, "highest_NQR_line_MHz": 0.139}, "H12": {"Vzz_1e21_V_per_m2": 3.22, "asymmetry": 0.16, "isotope": "2H", "quadrupole_coupling_size_MHz": 0.223, "highest_NQR_line_MHz": 0.176}, "H13": {"Vzz_1e21_V_per_m2": 3.92, "asymmetry": 0.12, "isotope": "2H", "quadrupole_coupling_size_MHz": 0.271, "highest_NQR_line_MHz": 0.211}, "H14": {"Vzz_1e21_V_per_m2": 3.52, "asymmetry": 0.17, "isotope": "2H", "quadrupole_coupling_size_MHz": 0.243, "highest_NQR_line_MHz": 0.193}, "Cl": {"Vzz_1e21_V_per_m2": -1.49, "asymmetry": 0.74, "Vzz_axis": "at 87° to the line to its nearest atom, an H", "isotope": "35Cl", "quadrupole_coupling_size_MHz": 2.94, "highest_NQR_line_MHz": 1.6}}}, "ground_state": {"method": "r²SCAN+rVV10", "program": "dft", "energy_above_hull_meV_per_atom": 186, "magnetic_order": "ferromagnetic", "kind_of_order_is_decided_in_this_method": false}, "notes_on_the_results": {"notes": ["By Löwdin's projections, Cl's p orbital along the axis of Vzz holds 1.90 electrons, and the two across it 1.87 each on average. These counts move charge from anions to cations, so they compare only between sites with like neighbours, and to about 0.03 electron. In our tests an imbalance of under 0.2 electron followed the gradient poorly.", "Where the asymmetry is near 1, Vzz's sign and axis say little.", "The remaining notes are on the crystal's structure and ground state.", "Its volume ends 6% smaller than in the measured structure from which it began. The calculation leaves out thermal and zero-point expansion.", "The magnetic order is undecided, since the lowest states are too close to rank with confidence.", "The gap depends on the order: in r²SCAN+rVV10 and on the same k-points, another state, with opposed spins and no net moment, has a gap that is 0.05 eV wider."]}, "run_times": {"this_property": ["r²SCAN+rVV10 single point with electric field gradients (78 atoms, 60 k-points, spin-polarised): 2.9 min on 16 vCPUs (AMD EPYC).", "r²SCAN+rVV10 single point (78 atoms, 60 k-points, spin-polarised): 4.0 min on 16 vCPUs (AMD EPYC).", "Together these used 1.8 vCPU-hours."]}}